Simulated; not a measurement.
{"formula": "Cu2ZrTe2S", "space_group": "C2/m", "property": "refractive index and optical absorption", "method": {"name": "r²SCAN by independent particles, moved to HSE06's gap, without excitons, local fields, phonons or spin–orbit coupling", "program": "dft", "known_error": "In our tests on 54 crystals with direct gaps over 1.2 eV, it missed the refractive index measured below the gap by 3% on average, while Abbe numbers were about a quarter too high, and absorption near the edge was often only half the measured."}, "notes": ["If p, d or f levels of Te form a band edge, spin–orbit coupling mixes them, which can brighten a weak or forbidden transition, though not one that parity forbids, and can shrink the spread between polarisations.", "The onsets share the error of HSE06's gap. In our tests on nine compounds of Cu with an early transition metal, HSE06 was usually too wide, by 0.3 eV on average, and in two such oxides of Ag it was within 0.25.", "Coordinates of k are in the reciprocal axes of the conventional cell.", "The remaining notes are on the crystal's structure and ground state.", "r²SCAN puts Cu's and Ag's filled d levels too high, so such a compound's gap is typically 0.6 to 1.1 eV too narrow, and can close."], "caution": "Some of these results are doubtful; see the notes after them.", "values": {"refractive_index_at_long_wavelengths": 3.38, "electronic_permittivity": 11.4, "refractive_index_at_589_nm": 3.87, "refractive_index_at_589_nm_by_polarisation": {"along b": 3.59, "at 32° from a": 3.8, "at 23° from c": 4.2}, "birefringence_at_long_wavelengths": 0.348, "birefringence_at_589_nm": 0.603, "abbe_number": null, "onset_of_direct_absorption_at_1_per_μm_eV": 1.01, "onset_above_band_gap_eV": 0.21, "onset_of_direct_absorption_at_10_per_μm_eV": 1.81, "direct_absorption_at_589_nm_per_μm": 18, "efficiency_of_an_ideal_solar_cell_0.5_μm_thick_by_direct_absorption_percent": 22.3}, "structure": {"cell": {"a": 19.664, "b": 4.011, "c": 7.251, "beta": 98.59}, "sites": [["Cu", "4i", 0.0419, 0, 0.1623], ["Cu", "4i", 0.2868, 0, 0.5774], ["Zr", "4i", 0.3614, 0, 0.9519], ["Te", "4i", 0.25, 0, 0.2182], ["Te", "4i", 0.4204, 0, 0.625], ["S", "4i", 0.0811, 0, 0.8781]], "relaxed_in": "r²SCAN", "starting_structure": "a calculated one from the Open Quantum Materials Database"}, "ground_state": {"method": "r²SCAN", "program": "dft", "energy_above_hull_meV_per_atom": 9, "magnetic_order": "none"}, "notes_on_the_results": {"notes": ["Every transition is moved up by 0.44 eV, which makes the least direct gap 1.00 eV, as in HSE06. The band gap in HSE06 is 0.80 eV, and without phonons nothing is absorbed between the two.", "The transition across r²SCAN's least direct gap, at a point near k = (0.14, 0, 0.14), is weak: its Kane energy 2|p|²/m is 0.27 eV, as a mean over polarisations. The first transition at that point whose mean Kane energy is 1 eV or more lies 2.77 eV higher.", "Some polarisation reaches 1 per μm at 1.00 eV, and at 1.41 eV all of them do, a spread of 0.41 eV. The first polarisation lies along b and the last at 27° from c, 90° apart.", "Up to 8 eV, the mean ε₂, smoothed, has peaks of 15 at 2.6 eV and 9.2 at 4.1 eV.", "Light of 589 nm lies above the direct gap, so the index there is the real part of a complex one, which we haven't tested and which can change fast with the wavelength. The mean index rises by 0.2584 from 656 to 486 nm, for an Abbe number of 11.1, which doesn't count, since the crystal absorbs at or near those wavelengths.", "Sunlight (AM1.5G) offers 54.5 mA/cm² above the band gap of 0.80 eV, of which a film 500 nm thick on a mirror, with no reflection at its front, absorbs 47.3 by direct transitions. With only the radiative loss of a perfect absorber with that gap, a film's efficiency would be 22.3%.", "Spin–orbit coupling, which is left out, narrows the least direct gap by 0.06 eV, and may move the onsets by as much."]}, "run_times": {"this_property": ["HSE06 single point with band energies (12 atoms, 64 k-points, bands at 6 k-points): 62 s on 16 vCPUs (AMD EPYC).", "HSE06 single point (12 atoms, 64 k-points): 3.9 min on 16 vCPUs (AMD EPYC).", "r²SCAN single point with independent-particle optics, 2 runs (12 atoms, 135 k-points): 39 s (1 k-point for the optics, 28 empty bands) and 33 min (63 empty bands) on 4 vCPUs (AMD EPYC).", "Together these used 3.5 vCPU-hours."]}}